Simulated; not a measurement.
{"formula": "AgZnMn4Se8", "space_group": "F-43m", "property": "magnetic ground state among collinear orders", "method": {"name": "r²SCAN", "program": "dft", "known_error": "On metals of V to Ni other than oxides and halides in our tests, it told rightly whether a magnet has a net moment or is an antiferromagnet in 82 of 96, made strong magnets' net moments 14% too large on average, and gave moments to 13 of 22 that have no magnetic order. Its competing phases and elements may have used any of our builds. Put on one zero, their energies agreed within 0.13 meV per atom in nine of ten, but about one magnetic run in fifty ended in another state."}, "notes": ["The moments are spins alone, and a site's is that within a sphere whose radius is about 0.4 of its atom's shortest bond.", "A label such as Se1 counts that element's sites, in the structure's order.", "The polarisation is averaged over about 0.1 eV.", "Without a U, r²SCAN can turn an insulating sulfide or selenide with moments into a metal, as r²SCAN did GaV₄S₈ in our tests, though most such metals had no gap in HSE06 either.", "r²SCAN can give a metal moments that are too large, or that the real one lacks, and can choose the wrong order."], "caution": "Some of these results are doubtful; see the notes after them.", "structure": {"cell": {"a": 10.707}, "sites": [["Ag", "4a", 0, 0, 0], ["Zn", "4c", 0.25, 0.25, 0.25], ["Mn", "16e", 0.6258, 0.6258, 0.6258], ["Se", "16e", 0.3833, 0.3833, 0.3833], ["Se", "16e", 0.8628, 0.8628, 0.8628]], "relaxed_in": "r²SCAN", "starting_structure": "a calculated one, made by putting other elements into a structure from the Materials Project or the Crystallography Open Database and relaxing it with the learned potential PET-OMat"}, "values": {"magnetic_order": "ferromagnetic", "kind_of_order_is_decided_in_this_method": true, "net_moment_μB_per_formula_unit": 15.0, "magnetisation_T": 0.57, "site_moments_μB": {"Ag": -0.09, "Zn": 0.03, "Mn": 3.86, "Se1": -0.09, "Se2": -0.18}, "spin_polarisation_at_fermi_level_percent": 100, "whole_band_gap_of_the_insulating_spin_eV": 0.86, "list_of_orders": [{"order": "parallel spins", "energy_meV_per_magnetic_atom": 0}, {"order": "spins opposed in 2/3 of the Mn–Mn pairs at 3.76 Å, 2/3 at 3.81 Å and 2/3 at 6.56 Å", "energy_meV_per_magnetic_atom": 74}, {"order": "spins opposed in half of the Mn–Mn pairs at 3.76 Å, none at 3.81 Å and half at 6.56 Å", "energy_meV_per_magnetic_atom": 96}, {"order": "spins opposed in 2/3 of the Mn–Mn pairs at 3.76 Å, none at 3.81 Å and 2/3 at 6.56 Å", "energy_meV_per_magnetic_atom": 106}]}, "ground_state": {"method": "r²SCAN", "program": "dft", "energy_above_hull_meV_per_atom": 16}, "notes_on_the_results": {"notes": ["By their coarse meshes of k-points, the list's energies can be several meV off.", "This is the lowest state found from six collinear starts. The list's distances and energies, per Mn, are from rougher runs with fewer k-points, on the structure relaxed from parallel spins. With the two compared states relaxed and with the full k-points, the best other state lies 64 meV per Mn higher. The list leaves out further states, from +112 up.", "The Mn ions lie on a symmetry axis and, by a rough count from the net moment, may have their d level partly filled, and no run started from a Jahn–Teller distortion that alternates from ion to ion. So r²SCAN could have missed a gap that needs such a distortion, or an order of the orbitals or charges.", "It is a half-metal, with its gap in the minority spin."]}}